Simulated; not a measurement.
{"formula": "CuHPO3·2H2O", "space_group": "P2_1/c", "property": "band gap", "method": {"name": "HSE06, without phonons or spin–orbit coupling", "program": "dft", "known_error": "In our tests on nine magnetic oxides of copper, HSE06's gap was always wider than the measured one, by 1.4 eV on average."}, "notes": ["Excitations within a partly filled d shell can absorb light far below this gap.", "Coordinates of k are in the reciprocal axes of the conventional cell.", "The remaining notes are on the crystal's structure and ground state.", "r²SCAN binds monovalent Cu in oxides too weakly against divalent Cu and the metal, by about 0.1 eV for each Cu atom in our test against measurement. So it makes Cu₂O unstable against CuO and Cu, though the real one is stable.", "r²SCAN+rVV10 can choose the wrong magnetic order, or give one to a crystal that really has none."], "structure": {"cell": {"a": 7.062, "b": 7.198, "c": 8.766, "beta": 110.49}, "sites": [["Cu", "4e", 0.2276, 0.0314, 0.0844], ["H", "4e", 0.1275, 0.5541, 0.9271], ["H", "4e", 0.284, 0.2491, 0.3812], ["H", "4e", 0.3607, 0.5549, 0.2553], ["H", "4e", 0.4182, 0.0816, 0.6413], ["H", "4e", 0.5025, 0.1982, 0.01], ["P", "4e", 0.0859, 0.7126, 0.828], ["O", "4e", 0.0996, 0.6631, 0.6631], ["O", "4e", 0.1303, 0.2255, 0.1963], ["O", "4e", 0.2462, 0.6393, 0.4131], ["O", "4e", 0.3616, 0.2274, -0.0012], ["O", "4e", 0.4685, 0.5236, 0.2147]], "relaxed_in": "r²SCAN+rVV10", "starting_structure": "a measured one from the Crystallography Open Database"}, "values": {"band_gap_eV": 4.4, "gap_type": "direct", "valence_top_at": "zone-boundary point k = (0, 0.5, 0)", "conduction_bottom_at": "zone-boundary point k = (0, 0.5, 0)", "least_direct_gap_eV": 4.4, "sizes_of_the_largest_moments_within_atomic_spheres_μB": {"Cu": 0.8}}, "ground_state": {"method": "r²SCAN+rVV10", "program": "dft", "energy_above_hull_meV_per_atom": 117, "band_gap_eV": 1.6, "magnetic_order": "antiferromagnetic"}, "notes_on_the_results": {"notes": ["The conduction bands are as low at Γ, to within 0.01 eV."]}, "run_times": {"this_property": ["HSE06 single point with band energies (48 atoms, 3×3×3 k-mesh, bands at 7 k-points, spin-polarised): 2.9 min on 16 vCPUs (Intel Xeon)."]}}